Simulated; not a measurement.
{"formula": "Cu2Ag3", "space_group": "P4/nmm", "property": "relaxed structure and formation energy", "method": {"name": "r²SCAN", "program": "dft", "known_error": "On alloys and other crystals with few anions or none in our tests, it missed measured formation enthalpies by 0.05 eV per atom and volumes by 1.5% on average. Its competing phases and elements may have used any of our builds. Put on one zero, their energies agreed within 0.13 meV per atom in nine of ten, but about one magnetic run in fifty ended in another state."}, "notes": ["A learned potential took the relaxation's first steps, and DFT finished it. No distortion of lower symmetry was looked for, except any that an order of spins or orbitals brings, so the crystal may be unstable against one.", "The hull is built from a list of measured and predicted phases of these elements, in the same method. Most of those were relaxed by a learned potential and then loosely by DFT, which in a few left the potential's cell as it was.", "In our tests the cohesive energies of 22 transition metals missed by 0.4 eV per atom on average, and a compound carries its elements' errors in proportion.", "The states at the Fermi level are averaged over about 0.1 eV.", "A label such as Cu1 counts that element's sites, in the structure's order.", "The formation energy is relative to fcc Cu and fcc Ag.", "Our list of phases has no other structure of this formula, so none was compared."], "structure": {"origin_choice": 2, "cell": {"a": 2.887, "c": 17.959}, "sites": [["Cu", "2c", 0.25, 0.25, 0.0384], ["Cu", "2c", 0.25, 0.25, 0.885], ["Ag", "2c", 0.25, 0.25, 0.2123], ["Ag", "2c", 0.25, 0.25, 0.4425], ["Ag", "2c", 0.25, 0.25, 0.6725]], "relaxed_in": "r²SCAN", "before_relaxation": {"source": "a calculated one from the Open Quantum Materials Database", "space_group": "P4/nmm", "origin_choice": 2, "cell": {"a": 2.892, "c": 18.494}, "sites": [["Cu", "2c", 0.25, 0.25, 0.039], ["Cu", "2c", 0.25, 0.25, 0.8829], ["Ag", "2c", 0.25, 0.25, 0.2149], ["Ag", "2c", 0.25, 0.25, 0.4432], ["Ag", "2c", 0.25, 0.25, 0.6707]]}}, "values": {"formation_energy_eV_per_atom": 0.039, "energy_above_hull_meV_per_atom": 39, "cohesive_energy_eV_per_atom": 3.24, "band_gap_eV": 0.0, "states_at_fermi_level_per_eV_per_atom": 0.29, "unenhanced_sommerfeld_coefficient_mJ_per_K2_per_mol_of_atoms": 0.67, "density_g_per_cm3": 10.0, "volume_Å3_per_atom": 14.96, "magnetic_order": "none", "dimensions_of_bonding": 3, "is_polar": false, "nearest_neighbours_Å": {"Cu–Cu": 2.46, "Cu–Ag": 2.69, "Ag–Ag": 2.89}, "neighbours": {"Cu1": "13 Cu (8 at 2.46, 1 at 2.76 and 4 at 2.89 Å)", "Cu2": "9 Cu (4 at 2.46, 1 at 2.76 and 4 at 2.89 Å) and 4 Ag at 2.69 Å", "Ag1": "4 Cu at 2.69 Å and 8 Ag (4 at 2.89 and 4 at 2.91 Å)", "Ag2": "12 Ag (4 at 2.89 and 8 at 2.90 Å) [cuboctahedron]", "Ag3": "12 Ag (4 at 2.89, 4 at 2.90 and 4 at 2.91 Å) [cuboctahedron]"}, "lowest_mixture_of_other_formulas": [{"formula": "Ag", "share_of_atoms": 0.6}, {"formula": "Cu", "share_of_atoms": 0.4}], "energy_above_that_mixture_meV_per_atom": 39}, "notes_on_the_results": {"notes": ["The relaxed crystal is itself among the listed phases, one from OQMD.", "No lower state came from starting with parallel spins."]}, "run_times": {"relaxation_and_ground_state": ["The learned potential PET-MAD, first guess at the structure, which DFT may not use (10 atoms): 13 s on 4 vCPUs (AMD EPYC).", "r²SCAN single point, 5 runs (10 atoms): from 14 s (576 k-points) to 21 s (242 k-points, light settings) on 4 vCPUs, summing to 86 s.", "r²SCAN relaxation, 2 runs (10 atoms): 25 s (576 k-points, 5 steps) and 37 s (242 k-points, 6 steps) on 4 vCPUs (Intel Xeon).", "r²SCAN single point with band energies (10 atoms, 392 k-points, bands at 171 k-points): 34 s on 4 vCPUs (Intel Xeon).", "Together these used 13 vCPU-minutes."]}}